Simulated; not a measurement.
{"material": "amorphous Si₆₆Ca₂₂Y₁₂ oxide", "family": "silicate glasses and oxynitrides", "design": {"base": "Si", "second": "Ca", "second_percent": 22, "third": "Y", "third_percent": 12, "fourth": null, "fourth_percent": 0, "nitrogen": 0}, "nominal_atomic_percent": {"Ca": 8.09, "O": 63.24, "Si": 24.26, "Y": 4.41}, "method": "One cell of this glass, which learned potentials quenched from the melt and DFT then relaxed. One cell's values scatter about the glass's. Springs kept the hot anions from pairing. So fast a quench leaves more disorder than a real glass has, and the composition may really crystallise or unmix. VASP then calculated the cells in r²SCAN+rVV10 at one k-point, without spin. A cell counts as relaxed if no force is over 0.15 eV/Å. A learned potential proposes how the ions follow a strain or a field, and directions in which it slides are pinned. That can leave one cell's modulus a fifth too high. The moduli are Voigt's averages, an upper bound. Neighbours are counted within 1.32 times the cation's usual distance to its three nearest anions, and their means are over the cations. The mean bond length averages each kind of bond's median. The formation energy is from the elements' crystals and molecules, whose runs had their own cutoff and k-meshes, with no correction. The electrons' responses are plain r²SCAN's. The spectrum is of independent electrons on a finer mesh, with the empty bands raised by HSE06's shift. Tauc's line is fitted where α is 30,000 to 200,000 per cm, and no gap is given where it ends well below the cells' lowest transitions. The index is at 633 nm, from ε∞ in a finite field, with that spectrum's dispersion.", "check_against_measurements": {"summary": "Against measurements on dense films and bulk glasses of oxides and oxynitrides, this method's mean error, and its root-mean-square error in a change, were: density 1% low and 5% (45 cases); Young's modulus 18% low and 21% (29 cases); index 1% high and 3% (34 cases); dielectric constant κ 3% low and 37% (76 cases); Tauc gap 13% low and 23% (31 cases, and 1 with no value). Over amorphous materials of all sorts, they were 1% high and 2% for 50 bond lengths, and 1% high and 13% for 53 coordination numbers. No formation energy or thermal conductivity was compared.", "properties": {"density": {"bar": "met", "least_change_taken_as_resolved": "12%"}, "Young's modulus": {"bar": "missed, with an error in a change of 21% (23% among films), against a bar of 11% and 64% for predicting no change", "least_change_taken_as_resolved": "26%"}, "refractive index": {"bar": "missed, with an error in a change of 4.1% among films, against a bar of 3.5% and 19% for predicting no change", "least_change_taken_as_resolved": "7%"}, "dielectric constant κ": {"bar": "missed, with an error in a change of 37% (45% among films), against a bar of 15% and 90% for predicting no change", "least_change_taken_as_resolved": "57%"}, "Tauc gap": {"bar": "missed, with an error in a change of 23%, against a bar of 9% and 39% for predicting no change", "least_change_taken_as_resolved": "26%"}, "mean bond length": {"bar": "missed, with an error in a change of 2.7% among films, against a bar of 2% and 22% for predicting no change", "least_change_taken_as_resolved": "4%"}, "mean coordination number": {"bar": "missed, with an error in a change of 13% (15% among films), against a bar of 10% and 69% for predicting no change", "least_change_taken_as_resolved": "17%"}}}, "atoms_in_the_cell": {"Ca": 8, "O": 62, "Si": 24, "Y": 4}, "density_g_per_cm3": 2.939, "youngs_modulus_gpa": 78.664, "mean_coordination": 4.639, "mean_bond_length_angstrom": 1.926, "formation_energy_ev_per_atom": -3.186, "static_dielectric_constant": 6.966, "refractive_index": 1.623, "tauc_gap_ev": 6.588, "bulk_modulus_gpa": 56.325, "shear_modulus_gpa": 31.038, "electronic_dielectric_constant": 2.595, "hse06_gap_between_levels_at_gamma_ev": 5.556, "failures": [], "structure_from_the_learned_potential": {"cubic_cell_side_angstrom": 11.006, "positions_angstrom": {"Ca": [[2.328, 4.353, 6.65], [0.702, 7.044, 0.432], [1.346, 8.777, 6.121], [4.567, 9.912, 2.881], [7.454, 1.976, 8.745], [5.104, 0.962, 5.716], [8.145, 7.289, 5.917], [7.982, 7.554, 9.599]], "O": [[6.713, 3.811, 0.655], [5.033, 2.093, 10.514], [6.579, 8.656, 2.291], [8.449, 7.662, 3.672], [5.934, 3.942, 9.14], [6.273, 2.915, 4.818], [5.26, 9.116, 8.664], [1.48, 0.347, 5.808], [1.512, 9.105, 1.25], [8.007, 4.971, 5.113], [0.239, 7.496, 2.76], [10.584, 9.623, 7.776], [6.247, 0.441, 7.502], [8.816, 9.727, 5.842], [0.228, 0.995, 3.559], [4.141, 7.815, 4.023], [8.123, 3.876, 2.72], [10.016, 5.401, 3.476], [4.473, 2.679, 2.442], [3.339, 2.296, 6.217], [3.737, 10.789, 10.417], [10.593, 1.23, 1.053], [9.135, 6.648, 7.941], [3.843, 5.199, 3.78], [6.108, 8.362, 5.702], [2.818, 6.776, 10.574], [2.188, 5.394, 1.692], [1.106, 2.425, 7.43], [9.183, 0.818, 7.589], [5.96, 6.533, 8.85], [3.974, 10.025, 5.235], [10.315, 8.336, 10.156], [7.915, 9.557, 8.341], [0.745, 7.335, 8.141], [10.797, 5.486, 9.668], [9.306, 4.478, 0.457], [1.238, 0.754, 10.1], [7.795, 3.167, 6.977], [3.447, 7.86, 6.581], [8.584, 0.842, 2.789], [5.927, 4.935, 6.631], [10.711, 7.37, 5.387], [5.452, 0.342, 1.4], [2.855, 0.809, 3.471], [1.786, 9.331, 9.226], [1.407, 5.697, 4.295], [7.725, 6.292, 1.353], [4.211, 4.575, 0.104], [1.343, 9.651, 3.902], [6.248, 6.231, 3.452], [2.227, 1.883, 1.19], [4.423, 6.696, 1.683], [9.411, 3.197, 9.149], [0.087, 4.915, 7.096], [2.058, 3.317, 3.369], [9.77, 3.052, 4.774], [2.806, 0.389, 8.025], [0.545, 3.264, 10.768], [10.187, 9.925, 2.451], [3.812, 5.313, 8.089], [6.438, 10.999, 9.998], [6.194, 0.157, 3.945]], "Si": [[0.605, 9.077, 2.519], [6.362, 10.228, 8.506], [10.24, 4.028, 10.196], [9.054, 4.252, 4.068], [5.422, 5.179, 8.151], [10.989, 6.542, 4.083], [2.34, 4.889, 3.256], [2.204, 1.408, 6.895], [3.447, 5.865, 0.698], [0.249, 8.718, 8.946], [2.412, 10.847, 9.493], [2.99, 2.206, 2.582], [6.948, 3.916, 5.864], [7.272, 7.259, 2.668], [4.527, 8.549, 5.538], [4.682, 6.491, 3.287], [7.965, 4.67, 1.298], [10.113, 0.582, 2.447], [9.091, 10.262, 7.324], [0.904, 1.783, 0.288], [5.414, 3.636, 10.659], [10.629, 6.067, 8.091], [1.508, 0.259, 4.199], [5.14, 0.5, 10.876]], "Y": [[3.851, 7.529, 8.703], [7.885, 9.884, 3.843], [10.009, 2.82, 6.949], [6.504, 1.941, 2.824]]}}, "structure_relaxed_by_dft": {"cubic_cell_side_angstrom": 10.979, "positions_angstrom": {"Ca": [[2.293, 4.35, 6.651], [0.671, 6.992, 0.443], [1.334, 8.75, 6.102], [4.584, 9.9, 2.887], [7.428, 1.971, 8.749], [5.092, 0.975, 5.713], [8.116, 7.275, 5.907], [7.941, 7.532, 9.59]], "O": [[6.717, 3.82, 0.614], [5.068, 2.066, 10.46], [6.571, 8.643, 2.276], [8.454, 7.65, 3.657], [5.901, 3.937, 9.091], [6.229, 2.94, 4.807], [5.19, 9.108, 8.587], [1.488, 0.335, 5.803], [1.495, 9.064, 1.207], [8.011, 4.958, 5.106], [0.236, 7.481, 2.757], [10.553, 9.601, 7.766], [6.238, 0.455, 7.488], [8.807, 9.712, 5.816], [0.27, 0.99, 3.541], [4.146, 7.808, 3.997], [8.093, 3.87, 2.71], [10.005, 5.371, 3.461], [4.473, 2.709, 2.396], [3.323, 2.303, 6.208], [3.73, 10.751, 10.421], [10.552, 1.266, 1.051], [9.092, 6.641, 7.925], [3.84, 5.197, 3.79], [6.087, 8.329, 5.703], [2.771, 6.734, 10.544], [2.175, 5.367, 1.702], [1.08, 2.412, 7.424], [9.146, 0.813, 7.597], [5.922, 6.536, 8.881], [3.96, 10.004, 5.232], [10.281, 8.302, 10.142], [7.88, 9.507, 8.299], [0.734, 7.314, 8.111], [10.767, 5.475, 9.629], [9.331, 4.458, 0.484], [1.22, 0.717, 10.09], [7.747, 3.156, 6.97], [3.408, 7.822, 6.547], [8.572, 0.867, 2.805], [5.939, 4.995, 6.616], [10.666, 7.352, 5.391], [5.468, 0.35, 1.41], [2.896, 0.814, 3.473], [1.794, 9.292, 9.189], [1.401, 5.692, 4.305], [7.73, 6.285, 1.336], [4.177, 4.532, 0.09], [1.37, 9.621, 3.872], [6.253, 6.211, 3.431], [2.223, 1.863, 1.196], [4.42, 6.656, 1.661], [9.374, 3.189, 9.137], [0.058, 4.898, 7.057], [2.062, 3.303, 3.387], [9.733, 3.001, 4.743], [2.812, 0.404, 8.028], [0.583, 3.259, 10.708], [10.172, 9.915, 2.443], [3.79, 5.316, 8.058], [6.425, 10.915, 9.978], [6.184, 0.168, 3.949]], "Si": [[0.611, 9.057, 2.496], [6.329, 10.189, 8.464], [10.231, 4.016, 10.169], [9.038, 4.225, 4.052], [5.403, 5.199, 8.133], [10.952, 6.53, 4.079], [2.338, 4.878, 3.271], [2.193, 1.406, 6.894], [3.424, 5.827, 0.69], [0.245, 8.692, 8.932], [2.414, 10.807, 9.483], [2.998, 2.21, 2.575], [6.921, 3.931, 5.855], [7.275, 7.248, 2.654], [4.505, 8.519, 5.529], [4.684, 6.477, 3.269], [7.964, 4.66, 1.284], [10.099, 0.602, 2.449], [9.064, 10.233, 7.308], [0.907, 1.778, 0.282], [5.402, 3.622, 10.615], [10.584, 6.055, 8.054], [1.545, 0.251, 4.191], [5.146, 0.478, 10.857]], "Y": [[3.783, 7.52, 8.682], [7.884, 9.88, 3.832], [9.958, 2.8, 6.929], [6.491, 1.953, 2.828]]}}, "run_times": ["melt and quench on the learned potential PET-MAD-S 1.6 (with VASP's single points, to correct its pressure), 6 runs (98 to 103 atoms): 5,369 to 6,405 s each on 4 vCPUs (AMD EPYC).", "r²SCAN+rVV10 relaxation in VASP, 6 runs (98 to 103 atoms): 459 to 944 s each on 16 vCPUs (AMD EPYC, Intel Xeon).", "r²SCAN response to a field in VASP, 4 runs (98 to 103 atoms): 1,515 to 1,819 s each on 16 vCPUs (AMD EPYC, Intel Xeon).", "r²SCAN+rVV10 force constants in VASP, 4 runs (98 to 103 atoms): 532 to 667 s each on 16 vCPUs (AMD EPYC, Intel Xeon).", "r²SCAN+rVV10 elastic constants in VASP, 6 runs (98 to 103 atoms): 644 to 1,297 s each on 16 vCPUs (AMD EPYC, Intel Xeon).", "HSE06 levels in VASP, 4 runs (98 to 103 atoms): 202 to 389 s each on 16 vCPUs (AMD EPYC, Intel Xeon).", "r²SCAN optical spectrum in VASP, 4 runs (98 to 103 atoms): 505 to 735 s each on 16 vCPUs (AMD EPYC).", "r²SCAN response to a field in VASP (again, by damped steps, as the Born charges had missed their sum rule) (103 atoms): 2,616 s on 16 vCPUs (AMD EPYC)."]}